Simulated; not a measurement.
{"formula": "Hf5TaCo6", "space_group": "Immm", "property": "electric field gradients and quadrupole couplings", "method": {"name": "r²SCAN", "program": "dft", "known_error": "In our tests on 74 crystals, none a known magnet or with a U, 83 quadrupole couplings lay typically 10% from the measured ones, but small ones can be far off, and in four salts with nearly degenerate d orbitals Fe's Mössbauer splittings were mostly 1.6 to 3 times too large."}, "notes": ["The gradients are for atoms at rest. Vzz is the tensor's principal value of largest size. A coupling is the size of eQVzz/h, for the isotope's tabulated quadrupole moment Q (Stone, IAEA, INDC(NDS)-0833, 2021). A site's number counts its element's sites in the structure's order.", "Spin–orbit coupling is left out, which can move the gradients at and beside Hf and Ta. In our tests it moved some heavy elements' by next to nothing, and Bi's in Bi₂Se₃ by over half.", "The gradients are those of the magnetic state, whose order, uneven filling of the orbitals or slight distortion can give a site a gradient or an asymmetry that the structure's symmetry forbids. Where it makes a site's atoms differ, the largest is given. An NQR line leaves out the hyperfine field of that order, which would split it.", "The remaining notes are on the crystal's structure and ground state.", "r²SCAN puts the magnetic metals Cr, Fe and Co too low in energy beside many of their compounds, so one that has been made can seem unstable, most of all where that element is among its competing phases.", "r²SCAN can give a metal moments that are too large, or that the real one lacks, and can choose the wrong order."], "caution": "Some of these results are doubtful; see the notes after them.", "structure": {"cell": {"a": 4.454, "b": 6.308, "c": 13.356}, "sites": [["Hf", "2a", 0, 0, 0], ["Hf", "4i", 0, 0, 0.334], ["Hf", "4j", 0.5, 0, 0.1668], ["Ta", "2d", 0.5, 0, 0.5], ["Co", "4h", 0, 0.2431, 0.5], ["Co", "8l", 0, 0.2539, 0.1638]], "relaxed_in": "r²SCAN", "starting_structure": "a calculated one from the Alexandria database"}, "values": {"sites": {"Hf1": {"Vzz_1e21_V_per_m2": -6.8, "asymmetry": 0.16, "isotope": "177Hf", "quadrupole_coupling_size_MHz": 554, "highest_NQR_line_MHz": 118}, "Hf2": {"Vzz_1e21_V_per_m2": 3.1, "asymmetry": 0.33, "isotope": "177Hf", "quadrupole_coupling_size_MHz": 253, "highest_NQR_line_MHz": 53.5}, "Hf3": {"Vzz_1e21_V_per_m2": 0.78, "asymmetry": 0.48, "isotope": "177Hf", "quadrupole_coupling_size_MHz": 63.4, "highest_NQR_line_MHz": 13.3}, "Ta": {"Vzz_1e21_V_per_m2": -1.87, "asymmetry": 0.42, "isotope": "181Ta", "quadrupole_coupling_size_MHz": 143, "highest_NQR_line_MHz": 30.1}, "Co1": {"Vzz_1e21_V_per_m2": -0.41, "asymmetry": 0.26, "Vzz_axis": "along a", "isotope": "59Co", "quadrupole_coupling_size_MHz": 4.21, "highest_NQR_line_MHz": 0.896}, "Co2": {"Vzz_1e21_V_per_m2": -0.41, "asymmetry": 0.16, "Vzz_axis": "along its bonds to Hf and Ta", "isotope": "59Co", "quadrupole_coupling_size_MHz": 4.17, "highest_NQR_line_MHz": 0.89}}}, "ground_state": {"method": "r²SCAN", "program": "dft", "energy_above_hull_meV_per_atom": 19, "magnetic_order": "ferromagnetic"}, "notes_on_the_results": {"notes": ["At Co2, a coarser mesh of k-points changes the gradient by 8%.", "By Löwdin's projections, Co1's d orbitals hold 7.74 electrons, and dxy + dx²−y² − (dxz + dyz)/2 − dz² is +0.02, with z along the axis of Vzz; Co2's d orbitals hold 7.76 electrons, and dxy + dx²−y² − (dxz + dyz)/2 − dz² is +0.02, with z along the axis of Vzz. These counts move charge from anions to cations, so they compare only between sites with like neighbours, and to about 0.03 electron. A positive imbalance makes Vzz more positive, but uneven p orbitals, which aren't counted, often outweigh it.", "At Hf1, Hf2, Hf3 and Ta, a coarser mesh of k-points may change the gradient by up to a quarter, or by 0.04 × 10²¹ V/m² where it is small."]}, "run_times": {"this_property": ["r²SCAN single point with electric field gradients, 2 runs (12 atoms, spin-polarised): 80 s (480 k-points) and 3.4 min (960 k-points) on 16 vCPUs (Intel Xeon).", "r²SCAN single point (12 atoms, 512 k-points, spin-polarised): 59 s on 16 vCPUs (AMD EPYC).", "Together these used 92 vCPU-minutes."]}}